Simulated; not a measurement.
{"formula": "KV5Se8", "space_group": "Cm", "property": "orbital make-up of the electronic states", "method": {"name": "r²SCAN, with Löwdin's projections of the states", "program": "our DFT code", "known_error": "In our tests on 61 crystals, our DFT code and VASP agreed within 0.05 eV on a centre and 1 point on a share nine times in ten, but another choice of orbitals often changes a share by 10 to 60% of itself, and typically moves a centre by 0.1 eV, or by 0.3 for an early metal's d and 0.7 for a metal's p."}, "notes": ["Our DFT code projects the states on free atoms' orbitals, made orthogonal by Löwdin's method, and our own script averages over energy, so counts and shares are approximate.", "A shell's centre is the mean energy of the middle 80% of its filled states, over all its element's atoms, and its marks are the means around their 10% and 90% points. Its count includes its share of the bonds, so a formally empty shell has one too.", "Energies are from the valence-band top, and states are counted down to −17 eV. A shell may have gaps between its marks, so its centre is a mean and needn't be a level. Weight in a distant band can pull a mark far out, and the centre too.", "The shares of the highest filled and the lowest empty state are means over any states that are degenerate with them. Those within 0.3 eV can differ, since a flatter band nearby can outweigh that state.", "The rest of the states lies in shells that aren't named, such as most elements' outer s, or in no orbital, as between the atoms. Most metals' empty p shells aren't projected on, so their neighbours' counts and shares take in part of that weight.", "These states are calculated without spin–orbit coupling, which would split Se 4p.", "The remaining notes are on the crystal's structure and ground state.", "r²SCAN can choose the wrong magnetic order, or give one to a crystal that really has none."], "caution": "The crystal's structure or ground state is in some doubt; see the notes after the results.", "structure": {"cell": {"a": 18.821, "b": 3.675, "c": 8.963, "beta": 105.25}, "sites": [["K", "2a", 0, 0, 0], ["V", "2a", 0.1523, 0, 0.4875], ["V", "2a", 0.2192, 0, 0.8636], ["V", "2a", 0.5132, 0, 0.5004], ["V", "2a", 0.7951, 0, 0.1615], ["V", "2a", 0.8468, 0, 0.5268], ["Se", "2a", 0.0799, 0, 0.6773], ["Se", "2a", 0.2631, 0, 0.3493], ["Se", "2a", 0.3443, 0, 0.0199], ["Se", "2a", 0.4224, 0, 0.6832], ["Se", "2a", 0.5884, 0, 0.3127], ["Se", "2a", 0.6689, 0, 0.999], ["Se", "2a", 0.7409, 0, 0.6658], ["Se", "2a", 0.9305, 0, 0.3495]], "relaxed_in": "r²SCAN", "starting_structure": "a calculated one from the Materials Project"}, "values": {"filled_shells": {"K 3p": {"electrons_per_atom": 6.0, "centre_eV": -14.6, "lower_mark_eV": -14.8, "upper_mark_eV": -14.4}, "V 3d": {"electrons_per_atom": 3.7, "centre_eV": -1.88, "lower_mark_eV": -4.8, "upper_mark_eV": -0.4}, "Se 4p": {"electrons_per_atom": 4.7, "centre_eV": -3.22, "lower_mark_eV": -5.0, "upper_mark_eV": -1.4}}, "shares_within_0.3_eV_of_the_valence_band_top_percent": {"V 3d": 74, "Se 4p": 24, "the rest": 3}, "shares_within_0.3_eV_of_the_conduction_band_bottom_percent": {"V 3d": 79, "Se 4p": 18, "the rest": 3}, "shares_of_the_highest_filled_state_percent": {"V 3d": 63, "Se 4p": 32, "the rest": 4}, "shares_of_the_lowest_empty_state_percent": {"V 3d": 80, "Se 4p": 15, "the rest": 5}, "other_spins_edge_below_the_valence_band_top_eV": 0.42, "other_spins_edge_above_the_conduction_band_bottom_eV": 0.49, "top_and_bottom_have_opposite_spins": false}, "ground_state": {"method": "r²SCAN", "program": "our DFT code", "energy_above_hull_meV_per_atom": 0, "magnetic_order": "ferromagnetic", "kind_of_order_is_decided_in_this_method": false}, "notes_on_the_results": {"notes": ["The highest energy at which K 3p holds most of the states is −14.46 eV, with no empty range between that and the next filled states.", "The remaining notes are on the crystal's structure and ground state.", "The crystal's relaxation began in space group C2/m with 14 atoms in the primitive cell, and didn't keep that symmetry.", "The magnetic order is undecided, since an order that lay near or below parallel spins in rougher runs has no final run on this structure.", "Calculated moments can open a gap as narrow as this crystal's in one that is really a metal, as r²SCAN's do in TaSe₂, though a real gap may also be wider."]}, "run_times": {"this_property": ["Our DFT code, r²SCAN single point with density of states (14 atoms, 256 k-points, 1,575-point k-mesh for the density of states, spin-polarised): 7.0 min on 16 vCPUs (AMD EPYC)."]}}